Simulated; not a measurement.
{"step": "Si2H6* → SiH3SiH2* + H*", "covered_by": "F*, 16 in the cell, or 10.1 a nm²", "face": "MnP-type RhSi(011)", "about": "Part of a network of reactions for the thermal atomic layer deposition of RhSi on itself. The slab was cut from the crystal at rev-vdW-DF2's lattice (a = 5.570, b = 3.107, c = 6.393 Å), and is 7.0 Å thick, with its lowest 50% of atoms held and Si outermost. In rev-vdW-DF2 it had the lowest surface energy of 38 endings of 9 low-index faces that aren't polar, each in its smallest cell, at chemical potentials midway between those of the film's equilibria with its two neighbouring solids. In rev-vdW-DF2's tests of this slab with Cl, CO and an adatom, a finer k-mesh than the energies' moved an energy of adsorption by up to 0.02 eV (1.2%), and more held layers by 0.05 eV (3.8%), where the percentages are of those energies' mean size. The film is taken to be this form of the crystal, though it may grow in another, or be amorphous.", "method": "Plane-wave PAW DFT in our DFT code. rev-vdW-DF2 made the structures and vibrations, from starts that learned potentials proposed, and r²SCAN+rVV10, optB88-vdW and RPBE are single points on those structures. optB88-vdW is close kin to rev-vdW-DF2, so their agreement shows little. RPBE has no dispersion, so it binds large fragments too weakly, to the slab and to each other. A star marks what is adsorbed. Energies are electronic, with no zero-point energy unless they say so. PET-MAD ran with D3 dispersion. The slab is Rh48Si48, with its lowest 48 atoms held, in a cell of 1.58 nm² by 25 Å, with a dipole correction. Its k-mesh is 2×2 shifted for structures and 2×2 shifted for energies, which are extrapolated from a Gaussian smearing of 0.2 eV. Each energy had a search for lower electronic states. rev-vdW-DF2's also tested for a magnet, and the other methods have spin only where it found one. In a bond or a structure the slab's atoms are marked (s) and the layer's (l), and z is from the slab's highest atom under the layer alone. Atoms count as bonded within 1.22 times the sum of their covalent radii plus 0.1 Å, and hollows of different stacking aren't told apart. Wavenumbers are with the slab held still, so by the reduced mass the stretch of a bond to one of its atoms is too low, by up to about half where that atom is much the lighter. The layer is held still too, so the stretch of a heavy atom's bond to one of its light atoms can be several times too low. The layer's copies are spectators, and whatever the equation names is added to them. Every structure has that same count, which stay whole on the slab but are arranged anew, and its energy is taken against the layer alone, as its own search arranged it, which needn't be the lowest way. What is added can squeeze the spectators into the rest of a small cell, which can cost more than on a wide face at this coverage. Only a metal atom that is added, bare or in a complex, may bond to spectators, and not if one of its ligands is their like. Any other bond to one counts as another species, and so as another step. Whether such a layer would form, or last at a process's temperature, isn't tested here. Each reactant and product is at its lowest found, in a cell of its own with the whole layer. But Si2H6* was sought by landing the free molecule, so a lower form may lie behind a barrier. A path may pass through such a form, and the values still count from the given one.", "the_layer_alone_in_rev-vdW-DF2": {"copies_by_their_bonds": {"F to 1 Si": 13, "F to 1 Rh and 1 Si": 3}, "it_rebuilds_the_face": "It moves atoms of the slab by up to about 1.8 Å."}, "search": "The learned potential PET-MAD began 18 scans and 40 guesses with the bonds half made, tried tops in 64 further arrangements of the spectators, and refined the lowest. A further search put DFT's top on the clean face among the spectators. DFT tried only the lowest few paths, and a lower one may exist. Moves between sites, of the spectators too, are taken to be faster than the step.", "known_errors": ["Against 15 barriers of small molecules on Ru, Rh, Ir and NiAl, derived from measurements (three are those of functionals that match molecular beams, one of them RPBE), the mean absolute error was 0.41 eV (46% of the mean size) in rev-vdW-DF2, 0.50 (55%) in r²SCAN+rVV10, 0.35 (39%) in optB88-vdW and 0.16 (18%) in RPBE. On average rev-vdW-DF2 put the 7 from the gas 0.56 eV (77%) too low, the 5 splittings on the surface 0.29 eV (31%) too low and the 3 recombinations 0.28 eV (22%) too high. In rev-vdW-DF2, 29 differences between them of over 0.2 eV (0.87 on average) were 58% off, and 86% had the right sign. So rev-vdW-DF2 missed our pass mark (0.2 eV and 25%, with differences under 50% off and 85% right in sign). RPBE met it. Trends between faces are barely tested. No measured case had a halogen, a precursor or a large ligand, or was on Mo or a silicide.", "That check is of clean faces. Among spectators only two values were checked, water's binding among O on Ru and CO's barrier to burning among O on Rh (with 0.44 of a layer, against the measured 0.5), and the mean absolute error was 0.18 eV (20% of the mean size) in rev-vdW-DF2, 0.33 (37%) in r²SCAN+rVV10, 0.18 (21%) in optB88-vdW and 0.27 (30%) in RPBE. These are too few for a pass.", "A lower arrangement may exist. A fragment that is no step's reactant has seldom had such a start.", "Of 161 random states and tops on covered faces, a search twice as long from another seed found one lower by over 0.1 eV for 29 (18%), by 1.12 eV at most, and only a higher one for 25. It found one for 1 of the 2 that had none.", "In 14 random cases with no spin in the narrower cells, VASP's r²SCAN+rVV10 gave the saddles' heights over their two ends within 0.008 eV of this program's on average (1.0% of their mean size), and 0.04 eV at worst."], "outcome": "The top is a saddle that was converged on DFT's forces, with a negative curvature along its mode. DFT relaxations from its two sides gave the structures before and after it. Those could stop at 0.05 eV/Å, so either may be a shelf and no true minimum.", "top_above_the_reactants_eV": {"covered": {"rev-vdW-DF2": 0.4, "r²SCAN+rVV10": 0.5, "optB88-vdW": 0.32, "RPBE": 0.38, "range": "0.18 eV, 45% of their mean size (0.18 eV without RPBE)"}, "clean": {"rev-vdW-DF2": 0.34, "r²SCAN+rVV10": 0.38, "optB88-vdW": 0.32, "RPBE": 0.35}}, "top_above_the_free_molecule_eV": {"covered": {"rev-vdW-DF2": -0.78, "r²SCAN+rVV10": -0.9, "optB88-vdW": -0.75, "RPBE": 0.5, "range": "1.40 eV, 191% of their mean size (0.15 eV without RPBE)", "signs": "differ, but only by RPBE's"}, "clean": {"rev-vdW-DF2": -0.94, "r²SCAN+rVV10": -1.07, "optB88-vdW": -0.76, "RPBE": 0.11}}, "top_above_the_products_eV": {"covered": {"rev-vdW-DF2": 1.05, "r²SCAN+rVV10": 1.21, "optB88-vdW": 0.95, "RPBE": 0.98, "range": "0.26 eV, 25% of their mean size (0.26 eV without RPBE)"}, "clean": {"rev-vdW-DF2": 1.0, "r²SCAN+rVV10": 1.16, "optB88-vdW": 1.06, "RPBE": 1.12}}, "reaction_energy_eV": {"covered": {"rev-vdW-DF2": -0.66, "r²SCAN+rVV10": -0.71, "optB88-vdW": -0.63, "RPBE": -0.61, "range": "0.10 eV, 15% of their mean size (0.08 eV without RPBE)", "signs": "agree"}}, "rise_of_the_top_from_the_clean_face_eV": {"rev-vdW-DF2": 0.16, "r²SCAN+rVV10": 0.17, "optB88-vdW": 0.01, "RPBE": 0.38, "range": "0.37 eV, 206% of their mean size (0.16 eV without RPBE)", "signs": "too near zero to tell"}, "rates": {"about": "By transition-state theory, at kT/h over the highest in free energy of the top and the two sides, with no tunnelling, diffusion or count of equivalent paths. Where two fragments meet, a constant is per site, and is to be multiplied by both coverages. The adsorbate's atoms vibrate harmonically on a rigid slab, with imaginary modes and those under 50 cm⁻¹ raised to that, which understates the entropy of what is loosely bound. They leave out the layer's own vibrations and the entropy of its arrangements.", "°C": [200, 300, 400], "forward": {"rev-vdW-DF2_zero_point_change_to_the_top_eV": -0.04, "rev-vdW-DF2_prefactor_over_the_top_at_300_°C_per_s": "6.7e+12", "log10_rate_constant_per_s": {"rev-vdW-DF2": [8.9, 9.7, 10.2], "r²SCAN+rVV10": [7.9, 8.8, 9.4], "optB88-vdW": [9.7, 10.3, 10.7], "RPBE": [9.2, 9.9, 10.3], "range": [1.8, 1.5, 1.3], "range_without_RPBE": [1.8, 1.5, 1.3]}}, "backward": {"rev-vdW-DF2_zero_point_change_to_the_top_eV": 0.0, "rev-vdW-DF2_prefactor_over_the_top_at_300_°C_per_s": "8.5e+12", "log10_rate_constant_per_s": {"rev-vdW-DF2": [1.6, 3.6, 5.1], "r²SCAN+rVV10": [0.0, 2.3, 3.9], "optB88-vdW": [2.7, 4.5, 5.8], "RPBE": [2.4, 4.3, 5.6], "range": [2.7, 2.2, 1.9], "range_without_RPBE": [2.7, 2.2, 1.9]}}, "from_the_gas": {"about": "Of an ideal gas that is trapped at every collision, and then either leaves or takes this step, on 15 sites a nm². It assumes a free way to where the path begins, which may be a ready hole in the layer, so the real chance may be orders of magnitude lower.", "collisions_per_site_and_s_at_10_Pa": [10000.0, 9300.0, 8600.0], "log10_chance_per_collision_if_the_way_in_is_free": {"rev-vdW-DF2": [0.0, 0.0, 0.0], "r²SCAN+rVV10": [0.0, 0.0, 0.0], "optB88-vdW": [0.0, 0.0, 0.0], "RPBE": [-9.9, -8.8, -8.1], "range": [9.9, 8.8, 8.1], "range_without_RPBE": [0.0, 0.0, 0.0]}}}, "in_rev-vdW-DF2": {"apart": {"Si2H6*": "Si to 2 Rh; H to 1 Rh (×2)", "H*": "H to 2 Rh", "SiH3SiH2*": "Si to 2 Rh; H to 1 Rh"}, "along_the_path": {"before": {"eV_against_the_top_on_the_structures_mesh": -0.08, "parting_Si5–H8_Å": 1.6, "bonded": "H to 1 Rh"}, "top": {"eV_against_the_top_on_the_structures_mesh": 0.0, "parting_Si5–H8_Å": 1.76, "bonded": "Si to 1 Rh; H to 1 Rh"}, "after": {"eV_against_the_top_on_the_structures_mesh": -0.05, "parting_Si5–H8_Å": 2.13, "bonded": "Si to 1 Rh; H to 2 Rh"}}, "at_the_top": {"bonds_to_the_slab_Å": {"Si5–Rh(s)": [2.76], "H8–Rh(s)": [1.73]}, "own_bonds_Å": {"Si1–H2": 1.48, "Si1–H3": 1.49, "Si1–H4": 1.49, "Si1–Si5": 2.37, "Si5–H6": 1.49, "Si5–H7": 1.48, "Si5–H8": 1.76}, "bader_charge_e": 0.28, "bader_charges_e": {"Si1": 2.15, "H2": -0.62, "H3": -0.62, "H4": -0.63, "Si5": 1.56, "H6": -0.6, "H7": -0.6, "H8": -0.36}, "work_function_eV": {"the_layer_alone": 6.83, "with_it": 6.39}, "wavenumbers_cm-1": "85i 65 89 127 150 251 385 393 411 489 501 631 707 774 834 911 918 926 1440 2165 2180 2189 2208 2219", "to_the_nearest_spectators_Å": ["H2–F(l) 2.43", "H6–F(l) 2.46", "H7–F(l) 2.74"], "structure_Å": "Si1 0.00 0.00 2.24; H2 1.05 0.56 1.35; H3 0.59 -0.89 3.28; H4 -0.75 1.11 2.89; Si5 -1.65 -1.26 1.12; H6 -1.65 -2.72 1.38; H7 -2.95 -0.69 1.56; H8 -1.01 -1.44 -0.51; Rh(s) -2.27 -0.86 -1.54; F(l) 2.80 1.54 -0.01; F(l) 0.09 -4.28 0.58; F(l) -5.10 -0.06 -0.02"}}, "notes": ["In RPBE the reactant lies above the free molecule at this structure, so barriers and rates from that state mean little there."], "doubts": ["The barrier to getting through the layer from the gas has no estimate here, and may be what limits this step.", "Some of these results are doubtful; see the notes after them."], "notes_on_the_results": {"doubts": ["Si2H6*, with the layer, moves an atom of the slab by about 1.79 Å, so it doesn't simply lie on the face as that was cut.", "In rev-vdW-DF2 1 of 7 starts of Si2H6* didn't stay as they were. The lowest of those became SiH3SiH2* + H*, 1.13 eV above the given state, which may be short-lived.", "In rev-vdW-DF2 4 of 6 starts of Si2H6* on the clean face didn't stay as they were. The lowest of those became SiH3SiH2* + H*, 0.06 eV above the given state, which may be short-lived.", "H*, with the layer, moves an atom of the slab by about 1.73 Å, so it doesn't simply lie on the face as that was cut.", "SiH3SiH2*, with the layer, moves an atom of the slab by about 2.11 Å, so it doesn't simply lie on the face as that was cut.", "In rev-vdW-DF2 1 of 6 starts of SiH3SiH2* didn't stay as they were. The lowest of those moved an atom of the surface by 2.7 Å, 1.04 eV below the given state, which may be short-lived.", "The top, with the layer, moves an atom of the slab by about 1.73 Å, so it doesn't simply lie on the face as that was cut.", "In rev-vdW-DF2 the minimum just after the top is shallow, and lies about 1.00 eV above the products' own states. The way on from there wasn't followed, so the barrier may be too low."]}, "run_times": ["a search for a fragment's layers with the learned potential PET-MAD (128 atoms): 7,575 s on 16 vCPUs (AMD EPYC).", "anneals by molecular dynamics, and relaxations with a learned potential, and not DFT (112 atoms): 118 s on one shared H100.", "relaxations with a learned potential, and not DFT (112 atoms): 3 s on one shared H100.", "rev-vdW-DF2 relaxation of a slab in our DFT code, 5 runs (112 atoms): 119 to 401 s each on 16 vCPUs (AMD EPYC, Intel Xeon).", "rev-vdW-DF2 single point on a slab in our DFT code, with a search for lower electronic states, 6 runs (112 to 120 atoms): 35 to 726 s each on 16 vCPUs (AMD EPYC, Intel Xeon).", "a search for a fragment's poses with the learned potential PET-MAD (104 atoms): 358 s on 16 vCPUs (AMD EPYC).", "a search for a step's saddles with the learned potential PET-MAD, 3 runs (104 to 120 atoms): 1,689 to 4,187 s each on 16 vCPUs (AMD EPYC, Intel Xeon).", "a search for a fragment's poses among spectators with the learned potential PET-MAD (120 atoms): 1,844 s on 16 vCPUs (Intel Xeon).", "rev-vdW-DF2 search for a saddle and its ends in our DFT code, with the learned potential PET-MAD choosing the steps, 2 runs (120 atoms): 669 to 1,422 s each on 16 vCPUs (AMD EPYC, Intel Xeon).", "r²SCAN+rVV10 single point on a slab in our DFT code, with a search for lower electronic states, 3 runs (112 to 120 atoms): 165 to 577 s each on 16 vCPUs (AMD EPYC, Intel Xeon).", "optB88-vdW single point on a slab in our DFT code, with a search for lower electronic states, 3 runs (112 to 120 atoms): 34 to 143 s each on 16 vCPUs (AMD EPYC, Intel Xeon).", "RPBE single point on a slab in our DFT code, with a search for lower electronic states, 3 runs (112 to 120 atoms): 32 to 84 s each on 16 vCPUs (AMD EPYC, Intel Xeon).", "rev-vdW-DF2 force constants of an adsorbate by finite differences in our DFT code, 2 runs (120 atoms): 700 to 736 s each on 16 vCPUs (Intel Xeon)."]}